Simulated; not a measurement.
{"formula": "LaNi2Al3", "space_group": "Cmcm", "property": "electric field gradients and quadrupole couplings", "method": {"name": "r²SCAN", "program": "our DFT code", "known_error": "In our tests on 74 crystals, 83 quadrupole couplings of various elements lay typically 10% from the measured ones, and within 25% four times in five, though small ones can be far off."}, "notes": ["The gradients are for atoms at rest. Vzz is the tensor's principal value of largest size. A coupling is the size of eQVzz/h, for the isotope's tabulated quadrupole moment Q (Stone, IAEA, INDC(NDS)-0833, 2021). A site's number counts its element's sites in the structure's order.", "The gradient at Ni is less sure than the known error says. In our repeats of gradients over 0.3 × 10²¹ V/m² that passed our other checks, our DFT code's and VASP's sizes differed by over a quarter at 17 of 48 sites of Ni and 12 of 44 of Ir, against 4% of all others."], "caution": "Some of these results are doubtful; see the notes after them.", "structure": {"cell": {"a": 10.204, "b": 7.768, "c": 5.098}, "sites": [["La", "4c", 0, 0.1498, 0.25], ["Ni", "8e", 0.3012, 0, 0], ["Al", "4c", 0, 0.5619, 0.25], ["Al", "8g", 0.1991, 0.7772, 0.25]], "relaxed_in": "r²SCAN", "starting_structure": "a measured one from the Crystallography Open Database"}, "values": {"sites": {"La": {"Vzz_1e21_V_per_m2": -14.6, "asymmetry": 0.51, "isotope": "139La", "quadrupole_coupling_size_MHz": 72.8, "highest_NQR_line_MHz": 15.2}, "Ni": {"Vzz_1e21_V_per_m2": -2.41, "asymmetry": 0.32, "isotope": "61Ni", "quadrupole_coupling_size_MHz": 9.46, "highest_NQR_line_MHz": 4.81}, "Al1": {"Vzz_1e21_V_per_m2": -2.47, "asymmetry": 0.96, "Vzz_axis": "along a", "isotope": "27Al", "quadrupole_coupling_size_MHz": 8.77, "highest_NQR_line_MHz": 2.34}, "Al2": {"Vzz_1e21_V_per_m2": -2.49, "asymmetry": 0.82, "Vzz_axis": "at 35° to its shortest bond (to Ni)", "isotope": "27Al", "quadrupole_coupling_size_MHz": 8.83, "highest_NQR_line_MHz": 2.41}}}, "ground_state": {"method": "r²SCAN", "program": "our DFT code", "energy_above_hull_meV_per_atom": 0, "magnetic_order": "none"}, "notes_on_the_results": {"notes": ["By Löwdin's projections, Al1's p orbital along the axis of Vzz holds 0.88 electrons, and the two across it 0.75 each on average; Al2's p orbital along the axis of Vzz holds 0.88 electrons, and the two across it 0.75 each on average. These counts move charge from anions to cations, so they compare only between sites with like neighbours, and to about 0.03 electron. So small an imbalance says little about the gradient.", "At La and Ni, a coarser mesh of k-points may change the gradient by up to a quarter, or by 0.04 × 10²¹ V/m² where it is small.", "Where the asymmetry is near 1, Vzz's sign and axis say little.", "The remaining notes are on the crystal's structure and ground state.", "Learned potentials relaxed some other structures of this formula and put them higher, and DFT didn't calculate them, so one may still be lower."]}, "run_times": {"this_property": ["Our DFT code, r²SCAN single point with electric field gradients, 2 runs (12 atoms): 12 s (896 k-points) and 12 s (480 k-points) on 16 vCPUs.", "Our DFT code, r²SCAN single point (12 atoms, 480 k-points): 12 s on 16 vCPUs (Intel Xeon).", "Together these used 9.6 vCPU-minutes."]}}